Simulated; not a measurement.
{"formula": "Sc4AlGe7", "space_group": "I-4m2", "property": "Bader charges", "method": {"name": "r²SCAN, with Bader's analysis of the density", "program": "our DFT code", "known_error": "In our tests on over 100 crystals, our DFT code's and VASP's mean charges of an element differed by 0.01 e in the median, and by about 0.3 e at most, in perchlorates, where our DFT code's match a calculation with all the electrons."}, "notes": ["Sites are numbered by element in the order of the structure's list, and are given only where an element's atoms differ by 0.05 e or more.", "A Bader charge is not an oxidation state: in a salt it's usually smaller, and in an alloy it also counts how the atoms share the space.", "Our own script averages the atoms' charges, and gives any maximum of the density on a bond between two like atoms of a non-metal or metalloid to those atoms.", "Electrons between the atoms, as in an electride, count as an atom's unless the density has a maximum there."], "values": {"mean_charges_e": {"Sc": 1.49, "Al": 0.69, "Ge": -0.95}, "charges_of_unlike_sites_e": {"Sc1": 1.51, "Sc2": 1.46, "Ge1": -1.5, "Ge2": -0.6, "Ge3": -0.57, "Ge4": -1.01, "Ge5": -0.97}, "mean_basin_volumes_Å3": {"Sc": 11.3, "Al": 14.3, "Ge": 22.9}}, "structure": {"cell": {"a": 3.838, "c": 29.854}, "sites": [["Sc", "4e", 0, 0, 0.1761], ["Sc", "4f", 0, 0.5, 0.0756], ["Al", "2a", 0, 0, 0], ["Ge", "2b", 0, 0, 0.5], ["Ge", "2c", 0, 0.5, 0.25], ["Ge", "2d", 0, 0.5, 0.75], ["Ge", "4e", 0, 0, 0.3497], ["Ge", "4f", 0, 0.5, 0.592]], "relaxed_in": "r²SCAN", "starting_structure": "a calculated one, made by putting other elements into a structure from the Materials Project or the Crystallography Open Database and relaxing it with the learned potential PET-OMat"}, "ground_state": {"method": "r²SCAN", "program": "our DFT code", "energy_above_hull_meV_per_atom": 45, "magnetic_order": "none"}, "run_times": {"this_property": ["Our DFT code, r²SCAN single point with Bader charges (12 atoms, 400 k-points): 44 s on 4 vCPUs (AMD EPYC)."]}}